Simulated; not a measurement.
{"formula": "Zn4Ga2Al3", "space_group": "P3m1", "property": "Bader charges", "method": {"name": "r²SCAN, with Bader's analysis of the density", "program": "our DFT code", "known_error": "In our tests on over 100 crystals, our DFT code's and VASP's mean charges of an element differed by 0.01 e in the median, and by about 0.3 e at most, in perchlorates, where our DFT code's match a calculation with all the electrons."}, "notes": ["A Bader charge is not an oxidation state: in a salt it's usually smaller, and in an alloy it also counts how the atoms share the space.", "Our own script averages the atoms' charges, and gives any maximum of the density on a bond between two like atoms of a non-metal or metalloid to those atoms.", "Electrons between the atoms, as in an electride, count as an atom's unless the density has a maximum there."], "structure": {"cell": {"a": 2.81, "c": 20.948}, "sites": [["Zn", "1a", 0, 0, 0], ["Zn", "1a", 0, 0, 0.2149], ["Zn", "1b", "1/3", "2/3", 0.3184], ["Zn", "1b", "1/3", "2/3", 0.5349], ["Ga", "1a", 0, 0, 0.6475], ["Ga", "1a", 0, 0, 0.8761], ["Al", "1a", 0, 0, 0.4263], ["Al", "1b", "1/3", "2/3", 0.1073], ["Al", "1b", "1/3", "2/3", 0.7631]], "relaxed_in": "r²SCAN", "starting_structure": "a calculated one from the Alexandria database"}, "values": {"mean_charges_e": {"Zn": -0.14, "Ga": -0.17, "Al": 0.31}, "mean_basin_volumes_Å3": {"Zn": 15.9, "Ga": 17.7, "Al": 14.8}}, "ground_state": {"method": "r²SCAN", "program": "our DFT code", "energy_above_hull_meV_per_atom": 102, "magnetic_order": "none"}, "run_times": {"this_property": ["Our DFT code, r²SCAN single point with Bader charges (9 atoms, 867 k-points): 17 s on 4 vCPUs (AMD EPYC)."]}}